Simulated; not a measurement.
{"material": "amorphous SiO₂/largely crystalline HfO₂ with an oxide layer of 50% Nb and 50% Sc, at 10.9×10¹⁴ cations/cm²", "family": "thinner and thicker dipole layers between amorphous silica and largely crystalline hafnia", "design": {"dopant": "Nb", "codopant": "Sc", "share": 50, "cations": 12}, "added_cations_1e14_per_cm2": {"Nb": 5.44, "Sc": 5.44}, "method": "Learned potentials made this structure. NEP89 quenched the two films, and PET-MAD relaxed them, and then, with every mass set to 25 u, melted the middle of the stack at 5000 K, held it at 3200 K for 4.5 ps, cooled it to 1400 K in 9 ps and then to 100 K, and relaxed it. r²SCAN at 500 eV (PAW, Γ point, dipole correction) then relaxed it for up to 12 steps, towards 0.12 eV/Å. Atoms tagged 0 stayed where the potentials put them, and those tagged 2 moved as one body. The undoped stacks' and crystalline oxides' values were calculated beforehand in the DFT code, with the same PAW files. A threshold shift is the vacuum step of a blank, which is the same stack with a layer of HfO₂, less this stack's. The blank's layer has as many cations as this one. What HSE06 adds to the blank is taken from a blank with eight. No cell was tested for whether bonds still join the silica to the hafnia.", "check_against_measurements": "At this dose the method failed its check. With La, Al and Y, mean shifts from the blank were 0.37 V off, where predicting no shift gives 0.29, though the three came out in the measured order. From the stack with no layer, which wasn't the check's zero, they were 0.20 V off. The measured values were interpolated or scaled from other doses, and the other elements and quantities are unchecked at this one. No measured shift was compared for Nb. Measured with Sc alone, in other stacks: −0.05 V for a whole film of its oxide, with fixed charge taken out (Adachi et al., ECS Transactions 11(4), 157, 2007).", "limits": "There is no silicon channel, gate metal or fixed charge, and the layer was put at the interface by hand. The potentials have no explicit long-range electrostatics. PET-MAD's energies favour large dipoles more than r²SCAN's do, so it probably exaggerates differences between layers. The slab's free faces can set its gap. The melt's height is fixed by an assumed volume for each oxide, which the added thickness mostly repeats.", "note": "This is one small glass. Its step scatters from glass to glass by 0.6 to 1.2 V, depending on the layer, so only the mean of many is a prediction. A state's shares are as the DFT code divides it among the atoms, and another division would give other shares.", "zero_of_the_shifts": "The blank only adds HfO₂ to HfO₂, which should shift nothing, yet its vacuum step lies 0.41 ± 0.05 V from that of the stack with no layer, for an unknown cause. So the zero of these shifts is unsure by about that much, and those from the blank were mostly more negative than the measured ones. This layer's mean shift is negative from the blank and positive from the stack with no layer, so the calculation doesn't show which way it moves a threshold.", "threshold_shift_of_all_cells_V": {"mean": -0.199, "standard_error": 0.065, "cells": 128, "mean_from_the_stack_with_no_layer": 0.211}, "r2SCAN": {"vacuum_step_hafnia_less_silica_eV": -1.358, "slab_gap_eV": 3.654, "highest_filled_state_shares": {"O": 0.96, "Si": 0.0, "Hf": 0.04, "Nb": 0.0, "Sc": 0.0}, "lowest_empty_state_shares": {"O": 0.31, "Si": 0.0, "Hf": 0.01, "Nb": 0.65, "Sc": 0.03}, "threshold_shift_V": -0.565, "largest_force_left_eV_per_angstrom": 0.211, "dopants": {"Nb": {"effective_coordination_number": 5.14, "oxygen_bond_angstrom": 1.942, "share_of_its_oxygens_on_Si": 0.2, "share_of_its_oxygens_on_Hf": 0.28}, "Sc": {"effective_coordination_number": 5.63, "oxygen_bond_angstrom": 2.11, "share_of_its_oxygens_on_Si": 0.2, "share_of_its_oxygens_on_Hf": 0.4}}, "Si_O_Si_bridges": 44, "oxygens_on_one_Si": 8, "O_O_bonds": 0}, "structure_from_the_learned_potentials": {"cell_angstrom": [10.5, 10.5, 31.0], "elements": "O O O O O O Si O Si Si Si O O O O O Si Si Si O O O O O O Si Si Si O O O Si O O O O Si O O O O Si O O O O Si Si O O Si Si O O Si O O O O O Si Si Si Si O O O Si O O O Si O O Hf O O Hf Hf Hf O O O Hf O O O O Hf O O O Hf O O Hf O O O O Hf O Hf O O Hf O O O O O O Hf Hf Hf O Hf Hf O O O Hf Hf O Hf O O O Hf O Hf O O O O O O O O Hf Hf O O Hf O O O O O Nb O O Sc O O O O Nb O O O O Sc Sc O O Nb Sc O O O Nb Sc Nb Sc Nb O O O O", "tags": "010001100100101110101101100111011110100001101111011100001100000110101010222211121121122122122121222111221222211122111111122211121211212121222211111111111111111111111111111111111111", "positions_angstrom": [[2.609, 7.785, 8.504], [5.648, 6.148, 12.023], [5.663, 5.964, 8.721], [4.306, 8.141, 6.556], [8.296, 1.01, 6.393], [7.456, 7.96, 12.339], [10.261, 10.066, 12.768], [8.242, 5.737, 7.716], [5.286, 4.387, 8.655], [8.463, 3.708, 11.466], [10.488, 8.053, 6.67], [6.395, 3.799, 7.646], [1.905, 3.595, 12.938], [2.153, 3.563, 5.936], [5.286, 3.812, 10.153], [1.446, 9.864, 9.312], [0.653, 4.32, 12.234], [8.825, 5.439, 6.23], [1.29, 8.253, 9.267], [3.838, 4.085, 7.993], [5.109, 1.25, 10.565], [0.38, 5.861, 12.735], [0.274, 1.742, 6.226], [7.122, 2.778, 11.656], [6.372, 10.381, 13.25], [6.728, 1.001, 6.723], [0.624, 3.317, 6.47], [5.076, 9.753, 14.031], [7.589, 6.939, 10.036], [0.157, 0.163, 11.302], [6.477, 1.127, 8.351], [5.82, 0.2, 9.544], [9.766, 3.457, 12.447], [6.831, 9.892, 10.576], [4.497, 2.885, 12.552], [6.797, 8.0, 7.74], [0.244, 3.439, 9.571], [1.538, 8.068, 6.152], [9.853, 0.628, 8.421], [2.889, 5.972, 6.481], [6.051, 10.086, 6.299], [1.051, 7.271, 12.265], [0.967, 2.018, 9.849], [4.785, 4.361, 5.576], [5.56, 9.56, 15.619], [0.93, 4.465, 10.622], [3.365, 3.377, 13.663], [0.406, 0.524, 9.726], [9.567, 6.902, 5.932], [9.128, 3.468, 9.961], [7.274, 9.575, 12.134], [7.162, 6.565, 11.559], [9.976, 4.324, 5.9], [4.895, 9.647, 8.621], [7.15, 6.618, 8.534], [6.222, 2.207, 5.739], [0.347, 8.55, 12.95], [1.045, 7.54, 10.676], [7.487, 4.775, 5.467], [0.604, 3.731, 8.025], [3.409, 4.463, 6.459], [5.507, 8.925, 7.302], [6.265, 3.812, 6.025], [5.498, 2.669, 11.287], [4.473, 7.072, 15.116], [0.049, 7.833, 8.322], [1.85, 10.062, 16.215], [2.859, 7.511, 6.921], [8.053, 5.24, 11.828], [9.984, 9.557, 6.321], [8.679, 10.157, 12.608], [9.77, 0.587, 6.814], [8.888, 3.53, 23.519], [1.895, 8.781, 23.526], [7.138, 10.194, 24.004], [3.638, 1.135, 25.533], [0.499, 1.718, 17.206], [3.662, 0.906, 19.581], [1.967, 3.423, 21.407], [5.39, 2.282, 25.107], [1.907, 4.848, 19.861], [5.465, 4.89, 19.907], [3.643, 8.826, 25.484], [0.17, 0.772, 20.22], [9.149, 2.106, 19.461], [1.891, 6.059, 23.716], [7.141, 6.385, 25.528], [0.213, 9.954, 21.835], [7.14, 4.944, 24.003], [1.89, 3.531, 23.522], [0.106, 2.171, 21.634], [5.393, 3.528, 23.52], [3.639, 10.194, 24.008], [8.756, 7.451, 19.689], [8.89, 8.779, 23.522], [7.149, 6.091, 20.283], [0.141, 6.385, 25.53], [5.388, 0.807, 23.718], [7.14, 1.136, 25.529], [3.671, 7.187, 17.797], [0.126, 6.065, 20.087], [7.13, 7.437, 21.728], [8.889, 2.282, 25.104], [3.641, 3.576, 25.478], [3.668, 7.345, 21.327], [1.892, 7.53, 25.108], [1.89, 0.808, 23.718], [0.139, 1.136, 25.531], [3.642, 6.383, 25.529], [3.687, 2.143, 21.298], [0.125, 7.444, 21.544], [3.653, 4.603, 21.866], [0.14, 10.196, 24.007], [3.64, 4.944, 24.002], [8.88, 8.644, 21.395], [9.602, 6.959, 15.8], [5.364, 3.392, 21.332], [3.674, 6.132, 19.567], [7.132, 4.708, 21.874], [3.81, 9.933, 17.963], [6.918, 10.315, 18.084], [5.391, 7.531, 25.104], [1.89, 2.282, 25.106], [0.139, 8.827, 25.482], [5.305, 8.617, 21.438], [3.59, 9.834, 21.912], [8.923, 10.166, 20.036], [8.89, 0.806, 23.716], [1.967, 8.605, 21.39], [5.388, 8.779, 23.519], [7.088, 0.646, 20.027], [7.118, 9.961, 21.8], [5.391, 6.056, 23.714], [1.914, 10.057, 19.812], [7.137, 8.827, 25.479], [0.043, 4.11, 18.097], [7.14, 3.578, 25.48], [8.84, 4.911, 20.005], [0.137, 3.578, 25.477], [0.14, 4.946, 24.004], [8.891, 7.531, 25.107], [8.891, 6.058, 23.716], [0.179, 4.703, 21.803], [8.91, 3.384, 21.365], [4.818, 8.502, 13.041], [3.53, 2.002, 17.83], [5.548, 4.552, 16.43], [10.403, 6.6, 18.037], [2.596, 7.062, 12.693], [0.068, 0.153, 16.143], [1.749, 2.138, 19.697], [3.803, 0.18, 14.119], [3.829, 5.558, 16.222], [7.322, 3.266, 17.943], [5.295, 10.089, 20.03], [3.841, 4.891, 14.098], [1.751, 5.047, 16.187], [10.468, 5.394, 16.497], [5.627, 1.746, 16.368], [9.235, 4.094, 16.003], [8.862, 9.486, 16.028], [7.263, 7.662, 17.413], [5.471, 8.703, 17.946], [3.635, 0.819, 15.951], [0.04, 9.354, 17.799], [8.758, 1.455, 16.306], [9.094, 2.831, 17.538], [1.972, 3.354, 18.042], [7.204, 2.216, 21.373], [3.19, 2.578, 15.046], [5.589, 7.445, 19.626], [9.042, 8.016, 17.322], [2.138, 8.824, 18.013], [4.317, 6.705, 13.321], [7.11, 0.247, 16.202], [5.37, 3.154, 17.576], [0.116, 0.309, 14.196], [3.691, 4.479, 18.078], [1.828, 7.424, 19.626], [5.489, 2.124, 19.491]]}, "structure_after_r2SCAN": {"cell_angstrom": [10.5, 10.5, 31.0], "elements": "O O O O O O Si O Si Si Si O O O O O Si Si Si O O O O O O Si Si Si O O O Si O O O O Si O O O O Si O O O O Si Si O O Si Si O O Si O O O O O Si Si Si Si O O O Si O O O Si O O Hf O O Hf Hf Hf O O O Hf O O O O Hf O O O Hf O O Hf O O O O Hf O Hf O O Hf O O O O O O Hf Hf Hf O Hf Hf O O O Hf Hf O Hf O O O Hf O Hf O O O O O O O O Hf Hf O O Hf O O O O O Nb O O Sc O O O O Nb O O O O Sc Sc O O Nb Sc O O O Nb Sc Nb Sc Nb O O O O", "tags": "010001100100101110101101100111011110100001101111011100001100000110101010222211121121122122122121222111221222211122111111122211121211212121222211111111111111111111111111111111111111", "positions_angstrom": [[2.609, 7.785, 8.504], [5.604, 6.256, 11.654], [5.663, 5.964, 8.721], [4.306, 8.141, 6.556], [8.296, 1.01, 6.393], [7.416, 7.976, 12.309], [10.17, 10.04, 12.591], [8.242, 5.737, 7.716], [5.286, 4.387, 8.655], [8.435, 3.713, 11.43], [10.488, 8.053, 6.67], [6.395, 3.799, 7.646], [1.874, 3.534, 12.776], [2.153, 3.563, 5.936], [5.31, 3.787, 10.13], [1.506, 9.896, 9.214], [0.63, 4.323, 12.149], [8.825, 5.439, 6.23], [1.296, 8.283, 9.25], [3.838, 4.085, 7.993], [5.114, 1.221, 10.564], [0.405, 5.845, 12.73], [0.274, 1.742, 6.226], [7.127, 2.75, 11.637], [6.316, 10.467, 13.078], [6.728, 1.001, 6.723], [0.624, 3.317, 6.47], [4.832, 9.918, 13.545], [7.706, 6.963, 9.986], [0.035, 0.005, 11.108], [6.477, 1.127, 8.351], [5.814, 0.195, 9.515], [9.753, 3.466, 12.378], [6.858, 9.863, 10.471], [4.523, 2.901, 12.5], [6.797, 8.0, 7.74], [0.202, 3.441, 9.549], [1.538, 8.068, 6.152], [9.853, 0.628, 8.421], [2.889, 5.972, 6.481], [6.051, 10.086, 6.299], [0.988, 7.314, 12.261], [0.932, 2.029, 9.887], [4.785, 4.361, 5.576], [5.247, 9.68, 15.156], [0.873, 4.524, 10.55], [3.348, 3.517, 13.468], [0.435, 0.523, 9.645], [9.567, 6.902, 5.932], [9.085, 3.478, 9.919], [7.242, 9.579, 12.026], [7.185, 6.595, 11.47], [9.976, 4.324, 5.9], [4.895, 9.647, 8.621], [7.15, 6.618, 8.534], [6.222, 2.207, 5.739], [0.092, 8.498, 12.87], [1.085, 7.572, 10.67], [7.487, 4.775, 5.467], [0.604, 3.731, 8.025], [3.409, 4.463, 6.459], [5.507, 8.925, 7.302], [6.265, 3.812, 6.025], [5.516, 2.648, 11.255], [4.866, 7.171, 14.599], [0.049, 7.833, 8.322], [1.826, 10.298, 15.775], [2.859, 7.511, 6.921], [7.999, 5.239, 11.813], [9.984, 9.557, 6.321], [8.59, 10.232, 12.56], [9.77, 0.587, 6.814], [8.898, 3.956, 22.712], [1.905, 9.207, 22.718], [7.148, 10.621, 23.197], [3.648, 1.561, 24.726], [0.172, 1.508, 17.093], [3.662, 1.115, 19.096], [1.94, 3.767, 20.603], [5.4, 2.708, 24.3], [1.854, 5.15, 19.06], [5.515, 5.248, 19.128], [3.654, 9.252, 24.677], [0.154, 1.181, 19.35], [8.973, 2.442, 18.807], [1.901, 6.485, 22.909], [7.151, 6.812, 24.721], [0.194, 10.375, 21.035], [7.15, 5.371, 23.196], [1.901, 3.958, 22.714], [0.096, 2.59, 20.806], [5.403, 3.954, 22.713], [3.65, 10.62, 23.2], [8.885, 7.765, 18.911], [8.9, 9.205, 22.715], [7.166, 6.469, 19.423], [0.152, 6.812, 24.723], [5.399, 1.234, 22.911], [7.15, 1.562, 24.722], [3.622, 7.331, 17.137], [0.129, 6.404, 19.402], [7.176, 7.841, 20.872], [8.899, 2.709, 24.297], [3.652, 4.003, 24.671], [3.638, 7.772, 20.649], [1.902, 7.956, 24.301], [1.901, 1.235, 22.91], [0.15, 1.563, 24.724], [3.652, 6.81, 24.722], [3.717, 2.559, 20.62], [0.108, 7.834, 20.849], [3.646, 5.075, 20.97], [0.15, 10.622, 23.2], [3.651, 5.371, 23.195], [8.914, 9.046, 20.602], [9.417, 6.944, 15.132], [5.415, 3.754, 20.538], [3.666, 6.379, 19.06], [7.148, 5.129, 21.066], [3.843, 10.078, 17.416], [6.875, 10.493, 17.31], [5.401, 7.957, 24.297], [1.9, 2.708, 24.299], [0.15, 9.253, 24.675], [5.34, 8.969, 20.664], [3.554, 10.311, 21.039], [8.951, 10.473, 19.156], [8.9, 1.232, 22.909], [1.9, 8.99, 20.625], [5.399, 9.206, 22.712], [7.15, 1.024, 19.257], [7.208, 10.371, 21.028], [5.401, 6.483, 22.907], [1.846, 10.353, 19.026], [7.148, 9.254, 24.672], [0.087, 4.078, 17.234], [7.15, 4.005, 24.673], [8.844, 5.228, 19.182], [0.147, 4.004, 24.67], [0.15, 5.372, 23.196], [8.901, 7.957, 24.3], [8.901, 6.484, 22.909], [0.173, 5.104, 21.038], [8.875, 3.75, 20.578], [4.666, 8.736, 12.457], [3.552, 2.093, 17.26], [5.564, 4.695, 15.731], [10.347, 6.569, 17.307], [2.464, 7.345, 12.87], [-0.06, 0.127, 15.739], [1.815, 2.454, 18.999], [3.642, 0.442, 13.622], [3.866, 5.778, 15.738], [7.3, 3.356, 17.126], [5.385, 10.47, 19.352], [3.768, 5.092, 13.613], [1.797, 5.267, 15.591], [10.461, 5.454, 15.728], [5.616, 1.83, 15.622], [9.25, 4.114, 15.21], [8.747, 9.498, 15.472], [7.189, 7.552, 16.973], [5.478, 8.921, 17.217], [3.638, 0.849, 15.578], [0.058, 9.175, 17.074], [8.774, 1.501, 15.533], [9.058, 2.917, 16.764], [2.104, 3.548, 17.221], [7.173, 2.584, 20.679], [3.187, 2.904, 14.959], [5.493, 7.773, 18.961], [8.958, 7.963, 16.695], [2.183, 8.962, 17.355], [4.319, 6.892, 12.93], [7.056, 0.37, 15.374], [5.332, 3.262, 16.812], [0.184, 0.41, 13.846], [3.762, 4.603, 17.447], [1.797, 7.691, 18.97], [5.51, 2.458, 18.782]]}, "run_times": ["melt and quench of 2 cells with the learned potential PET-MAD, 64 runs (180 atoms): 2,268 to 5,567 s each on 4 vCPUs (AMD EPYC, Intel Xeon).", "r²SCAN relaxation, 128 runs (180 atoms): 93 to 1,139 s each on 16 vCPUs (AMD EPYC, Intel Xeon).", "HSE06 single point, 4 runs (180 atoms): 490 to 1,133 s each on 16 vCPUs (AMD EPYC, Intel Xeon)."]}